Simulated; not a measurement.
{"formula": "SrLaY2S4", "space_group": "P2/m", "property": "Bader charges", "method": {"name": "r²SCAN, with Bader's analysis of the density", "program": "our DFT code", "known_error": "In our tests on over 100 crystals, our DFT code's and VASP's mean charges of an element differed by 0.01 e in the median, and by about 0.3 e at most, in perchlorates, where our DFT code's match a calculation with all the electrons."}, "notes": ["A Bader charge is not an oxidation state: in a salt it's usually smaller, and in an alloy it also counts how the atoms share the space.", "Our own script averages the atoms' charges, and gives any maximum of the density on a bond between two like atoms of a non-metal or metalloid to those atoms.", "Electrons between the atoms, as in an electride, count as an atom's unless the density has a maximum there."], "values": {"mean_charges_e": {"Sr": 1.4, "La": 1.51, "Y": 1.81, "S": -1.63}, "mean_basin_volumes_Å3": {"Sr": 18.1, "La": 23.1, "Y": 15.5, "S": 28.9}}, "structure": {"cell": {"a": 7.002, "b": 4.021, "c": 7.058, "beta": 109.11}, "sites": [["Sr", "1a", 0, 0, 0], ["La", "1e", 0.5, 0.5, 0], ["Y", "1f", 0, 0.5, 0.5], ["Y", "1g", 0.5, 0, 0.5], ["S", "2m", 0.2425, 0, 0.7297], ["S", "2n", 0.2565, 0.5, 0.2703]], "relaxed_in": "r²SCAN", "starting_structure": "a calculated one from the Alexandria database"}, "ground_state": {"method": "r²SCAN", "program": "our DFT code", "energy_above_hull_meV_per_atom": 26, "magnetic_order": "none"}, "run_times": {"this_property": ["Our DFT code, r²SCAN single point with Bader charges (8 atoms, 432 k-points): 11 s on 16 vCPUs (AMD EPYC)."]}}